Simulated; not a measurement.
{"formula": "Zn2MnBr8", "space_group": "C2/m", "property": "band gap", "method": {"name": "HSE06, without phonons or spin–orbit coupling", "program": "dft", "known_error": "In our tests on 44 magnetic insulators of 3d metals, HSE06 missed the measured gap, mostly an edge of absorption, by 0.7 eV on average, and was usually too wide."}, "notes": ["The least direct gap is taken within one spin.", "HSE06's band edges were sought on its k-mesh, at points where the ground state's bands lie at or near their edges, and where its own levels pointed to a narrower gap. So a place that symmetry doesn't fix is usually taken from those bands, and is only rough.", "HSE06 can hold up moments and open a false gap in a compound that is really a metal, as many with one d electron or a mixed valence are.", "Coordinates of k are in the reciprocal axes of the conventional cell.", "The remaining notes are on the crystal's structure and ground state.", "r²SCAN+U+rVV10 can choose the wrong magnetic order, or give one to a crystal that really has none."], "values": {"band_gap_eV": 0.54, "gap_type": "indirect", "valence_top_at": "Γ", "conduction_bottom_at": "near k = (0, 0.52, 0)", "least_direct_gap_eV": 0.71, "least_direct_gap_at": "Γ", "sizes_of_the_largest_moments_within_atomic_spheres_μB": {"Mn": 3.84, "Br": 0.11}}, "structure": {"cell": {"a": 13.39, "b": 7.474, "c": 6.269, "beta": 91.84}, "sites": [["Zn", "4i", 0.1654, 0, 0.4291], ["Mn", "2a", 0, 0, 0], ["Br", "4i", 0.1659, 0, 0.814], ["Br", "4i", 0.3348, 0, 0.3518], ["Br", "8j", 0.0708, 0.2385, 0.2462]], "relaxed_in": "r²SCAN+U+rVV10 (U = 1.7 eV on Mn)", "starting_structure": "a calculated one from the Alexandria database"}, "ground_state": {"method": "r²SCAN+U+rVV10", "program": "dft", "energy_above_hull_meV_per_atom": 112, "band_gap_eV": 0.18, "magnetic_order": "ferromagnetic"}, "notes_on_the_results": {"notes": ["Both edges belong to the majority spin."]}, "run_times": {"this_property": ["HSE06 single point with band energies, 4 runs (11 atoms, 30 k-points, spin-polarised): from 29 s (bands at 8 k-points) to 52 s (bands at 15 k-points) on 16 vCPUs, summing to 2.6 min.", "PBEsol+U single point, 6 runs (11 atoms, 9 k-points, spin-polarised): 10 to 13 s each on 4 vCPUs (Intel Xeon), summing to 66 s.", "PBEsol+U search for the lowest filling of the orbitals (11 atoms, 9 k-points, spin-polarised, light settings): 9 s on 4 vCPUs (Intel Xeon).", "Together these used 47 vCPU-minutes."]}}